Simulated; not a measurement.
{"formula": "MnAu2Zn", "space_group": "P4/mmm", "property": "Bader charges", "method": {"name": "r²SCAN, with Bader's analysis of the density", "program": "our DFT code", "known_error": "In our tests on over 100 crystals, our DFT code's and VASP's mean charges of an element differed by 0.01 e in the median, and by about 0.3 e at most, in perchlorates, where our DFT code's match a calculation with all the electrons."}, "notes": ["A Bader charge is not an oxidation state: in a salt it's usually smaller, and in an alloy it also counts how the atoms share the space.", "Our own script averages the atoms' charges, and gives any maximum of the density on a bond between two like atoms of a non-metal or metalloid to those atoms.", "Electrons between the atoms, as in an electride, count as an atom's unless the density has a maximum there.", "The values leave out spin–orbit coupling.", "The remaining notes are on the crystal's structure and ground state.", "r²SCAN can give a metal moments that are too large, or that the real one lacks, and can choose the wrong order."], "values": {"mean_charges_e": {"Mn": 0.99, "Au": -0.79, "Zn": 0.58}, "mean_basin_volumes_Å3": {"Mn": 11.0, "Au": 20.7, "Zn": 11.7}}, "structure": {"cell": {"a": 4.35, "c": 3.39}, "sites": [["Mn", "1a", 0, 0, 0], ["Au", "2e", 0, 0.5, 0.5], ["Zn", "1c", 0.5, 0.5, 0]], "relaxed_in": "r²SCAN", "starting_structure": "a calculated one from the Alexandria database"}, "ground_state": {"method": "r²SCAN", "program": "our DFT code", "energy_above_hull_meV_per_atom": 1, "magnetic_order": "antiferromagnetic"}, "run_times": {"this_property": ["Our DFT code, r²SCAN single point with Bader charges (8 atoms, 640 k-points, spin-polarised): 1.7 min on 4 vCPUs (Intel Xeon)."]}}